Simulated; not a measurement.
{"property": "core-level binding energies and their shifts (XPS)", "surface": "hydroxylated α-Al₂O₃(1-102), with 4.1 terminal OH and 4.1 bridging OH per nm²", "species": "AcOH (acetic acid), adsorbed whole. 2 of its O are each bonded to 1 Al of the surface; 1 of its C is bonded to 1 O of the surface. It donates 1 hydrogen bond and accepts 1 hydrogen bond. Within the slab 4 Al–O bonds opened and 2 Al–O bonds formed.", "structure_from": "r²SCAN+rVV10 in our DFT code relaxed it, after a search with a learned potential. It's the lowest structure found in which the adsorbate stays whole, and its reactions, which may lead lower, weren't searched for. In that functional it lies at -2.07 eV from the clean slab and the free adsorbate.", "series": ["Core levels after adsorption of AcOH on hydroxylated Al₂O₃, changing its form and face", "Core levels after adsorption of AcOH on α-Al₂O₃(1-102), changing how the surface is ended"], "slab": "The slab was cut from the bulk crystal, with 3 layers of five planes, of which the lowest is held. Water was split on it, at places that were sought with the learned potential PET-MAD and ranked in r²SCAN+rVV10. Its back has the same ending, which is held too. Here its cell has 24 H, 102 O, 60 Al and 2 C in all, on 1.22 nm², which makes 0.82 of the added species per nm². The clean face is metastable, as a rearranged form of a slab of 180 atoms lies about 0.3 eV lower in r²SCAN+rVV10.", "definition": "A binding energy is the energy that takes one electron out of that atom's core shell, with the other electrons relaxed and the nuclei held, as in the main line of an X-ray photoelectron spectrum (XPS). It counts from the clean face's vacuum level, with the substrate's own lines held where they are on the clean face, as spectra are aligned in practice. A measured spectrum counts from the sample's Fermi level, and so lies several eV lower, so it's the distances between the lines here, the substrate's included, that compare with one. A shift is this line less the other, so that a positive one is a higher binding energy. Its initial-state part is the change in the depth of the shell's Kohn–Sham level without a hole, and its final-state part is the rest, which is negative where the hole is better screened. Satellites, multiplets and vibrations are left out.", "method": "Plane-wave PAW DFT in VASP 6.6.1, in r²SCAN, HSE06 and PBEsol, all on that one structure, with a cutoff of 450 eV, real-space projectors, Gaussian smearing of 0.05 eV, the Γ point, and the Coulomb kernel cut off across the vacuum. The PAW files are H, O, Al_GW and C. Each energy is the difference of two self-consistent total energies, with and without the hole (ΔSCF). The hole is spherical and has no spin, and the rest of the core is frozen. The runs have no spin. The electron leaves the slab. Our own classical correction turns the thin slab, with a hole in every cell, into a thick solid with one hole. It treats the hole as a charge in a layered dielectric (after Komsa and Pasquarello, Phys. Rev. Lett. 110, 095505, 2013), whose permittivity is the slab's own answer to a field in r²SCAN. With a hole the bands' fillings are held, with few or no empty bands, so VASP's warnings of too few bands and of their order are expected. The energy is minimised until a step gains under 3 meV, or for at most 16 steps (twice, if those still gain over 30), in PBEsol from the ground state's orbitals, and then in each other functional from the last one's. That aims at the state which grows out of the ground state, though where the hole pulls an empty level down, electrons can drift into it. Charges are Bader's, from critic2, and count the hole's own. They're only a rough guide to a shift, since a hole makes its atom's basin swell, and the border between two atoms of one element moves easily. So a species' gain of Bader electrons overstates what the hole draws from the slab, most of all where its atom is bonded to the surface. A bond here is a distance within about 0.4 Å of the sum of two covalent radii.", "scale": "The calculation gives only differences, so each functional is made to match one measured line of each element, which no shift depends on: O 1s at 539.9 eV in H2O gas (as given by Ozaki et al., 2016); C 1s at 290.84 eV in CH4 gas (as given by Wang and Chong, 2025); Al 2p3/2 at 72.7 eV from the Fermi level in aluminium (as given by Preobrajenski et al., 2021), with HSE06 made to match r²SCAN on AlCl3 gas instead. ", "known_errors": "Our lab check was on OH, water and small molecules on oxides, half of them on TiO₂. r²SCAN missed 14 measured shifts between two lines of one element in one sample by 0.30 eV on average, or 11% of their mean size (HSE06 by 0.31 eV and PBEsol by 0.29 eV), and by 1.1 at most, and had the right sign in 14 of the 14 of 0.2 eV or more. It missed 4 distances between lines of unlike elements by 0.34 eV on average, or 0.16% (HSE06 by 0.26 eV and PBEsol by 0.53 eV), and by 0.5 at most. That met our own marks. The scale of Al is set in a metallic crystal, and carries over to other materials less well. On such scales r²SCAN's binding energies of gases were off from measurements by -0.1 to +0.1 eV for Sn, -1.2 to -0.3 eV for Ti, -1.1 to -0.3 eV for Cr, +0.3 to +0.4 eV for Fe and +0.2 to +0.9 eV for Co (at most 0.3%), and no other element was tested. A distance between such a line and another element's has that error too, and shifts between like compounds should be surer. On the molecules by which we chose the PAW files, r²SCAN's shifts differed on average from those of all-electron PySCF, whose whole core relaxes, by 0.03 eV for O (2%; 8 molecules; 0.05 eV in the final-state part alone), 0.05 eV for C (1%; 10 molecules; 0.03 eV in the final-state part alone) and 0.15 eV for Al (6%; 6 molecules; 0.09 eV in the final-state part alone). In tests on a few insulators and semiconductors, a line moved by 0.03 eV on average and 0.16 at most with the holes twice as far apart, at the same coverage (21 holes, in PBEsol); by 0.03 eV on average and 0.10 at most with a thicker slab (9 holes, in PBEsol); by 0.01 eV on average and 0.08 at most with a finer k-mesh (15 holes, in PBEsol); by 0.03 eV on average and 0.13 at most with a cutoff of 600 eV and exact projectors (9 holes, in r²SCAN). Between our thin slabs of one compound, the distance of the substrate's own lines from each other varies by up to about 0.4 eV (0.7 in SrTiO₃). No shift of a surface species from a free molecule was checked against measurements, and such a one also has the error of the face's vacuum level. The lines are for this coverage, and include the field of the species in the other cells. In three PBEsol tests outside metals, a quarter of the coverage moved a line by 0.14 to 0.37 eV, or 14 to 27% of the species' change to the vacuum level. A line also depends on its structure: bonds 0.02 Å shorter moved one molecule's Hf 4f by 0.22 eV.", "not_calculated": "The lines of 4 further sorts of atom in or beside the species.", "substrate": {"about": "Its own lines are of a hole on one atom near the clean slab's middle, which is only 6 Å under its outermost atoms, moved by their initial-state shifts to the mean of that element's atoms there.", "binding_energy_eV": {"Al 2p3/2": {"r²SCAN": 78.97, "HSE06": 78.89, "PBEsol": 78.68}, "O 1s": {"r²SCAN": 535.82, "HSE06": 535.76, "PBEsol": 535.87}}, "electronic_permittivity_in_the_slab's_middle_in_r²SCAN": 3.1, "change_of_the_vacuum_level_from_the_clean_face's_in_r²SCAN_eV": -0.4}, "lines": [{"line": "O 1s", "atom": "O1", "which_is": "O in AcOH, bonded to C, and to Al of the surface", "atoms_like_it_with_itself": 1, "bond_lengths_ang": {"C": [1.34], "surface Al": [1.78]}, "hydrogen_bonds": ["accepted from O, 2.26 Å from the H"], "height_over_the_clean_face's_outermost_heavy_atom_ang": -0.1, "binding_energy_eV": {"r²SCAN": 536.47, "HSE06": 536.41, "PBEsol": 536.5}, "shifts": [{"from": "the substrate's own line", "eV": {"r²SCAN": 0.65, "HSE06": 0.65, "PBEsol": 0.63}, "initial-state_part_in_r²SCAN_eV": 0.17, "final-state_part_in_r²SCAN_eV": 0.48}, {"from": "free AcOH's O bonded to C", "eV": {"HSE06": -1.79, "PBEsol": -1.76}, "initial-state_part_in_r²SCAN_eV": -0.35, "final-state_part_in_r²SCAN_eV": -1.37}], "in_r²SCAN": {"bader_charge_without_and_with_the_hole_e": [-1.39, -0.78], "species'_gain_of_bader_electrons_with_the_hole": 0.26, "correction_for_the_hole's_images_already_included_eV": 2.89}}, {"line": "C 1s", "atom": "C2", "which_is": "C in AcOH, bonded to 2 O and C, and to O of the surface", "atoms_like_it_with_itself": 1, "bond_lengths_ang": {"O": [1.34, 1.51], "C": [1.52], "surface O": [1.42]}, "height_over_the_clean_face's_outermost_heavy_atom_ang": -0.1, "binding_energy_eV": {"r²SCAN": 294.6, "HSE06": 294.78, "PBEsol": 294.45}, "shifts": [{"from": "free AcOH's C bonded to 2 O and C", "eV": {"r²SCAN": -0.66, "HSE06": -0.7, "PBEsol": -0.72}, "initial-state_part_in_r²SCAN_eV": 1.17, "final-state_part_in_r²SCAN_eV": -1.83}], "in_r²SCAN": {"bader_charge_without_and_with_the_hole_e": [1.61, 0.47], "species'_gain_of_bader_electrons_with_the_hole": 0.66, "correction_for_the_hole's_images_already_included_eV": 2.91}}, {"line": "O 1s", "atom": "O3", "which_is": "O in AcOH, bonded to H and C, and to Al of the surface", "atoms_like_it_with_itself": 1, "bond_lengths_ang": {"H": [1.0], "C": [1.51], "surface Al": [1.96]}, "hydrogen_bonds": ["donated to O, 1.65 Å from the H"], "height_over_the_clean_face's_outermost_heavy_atom_ang": -0.1, "binding_energy_eV": {"r²SCAN": 537.7, "HSE06": 537.71, "PBEsol": 537.67}, "shifts": [{"from": "the substrate's own line", "eV": {"r²SCAN": 1.88, "HSE06": 1.95, "PBEsol": 1.8}, "initial-state_part_in_r²SCAN_eV": 1.55, "final-state_part_in_r²SCAN_eV": 0.33}, {"from": "free AcOH's O bonded to H and C", "eV": {"r²SCAN": -2.43, "HSE06": -2.44, "PBEsol": -2.47}, "initial-state_part_in_r²SCAN_eV": -0.58, "final-state_part_in_r²SCAN_eV": -1.85}], "in_r²SCAN": {"bader_charge_without_and_with_the_hole_e": [-1.28, -0.8], "species'_gain_of_bader_electrons_with_the_hole": 0.27, "correction_for_the_hole's_images_already_included_eV": 2.88}}, {"line": "C 1s", "atom": "C4", "which_is": "C in AcOH, bonded to 3 H and C", "atoms_like_it_with_itself": 1, "bond_lengths_ang": {"H": [1.09, 1.09, 1.09], "C": [1.52]}, "height_over_the_clean_face's_outermost_heavy_atom_ang": 1.1, "binding_energy_eV": {"r²SCAN": 290.04, "HSE06": 290.06, "PBEsol": 289.96}, "shifts": [{"from": "free AcOH's C bonded to 3 H and C", "eV": {"r²SCAN": -1.54, "HSE06": -1.54, "PBEsol": -1.6}, "initial-state_part_in_r²SCAN_eV": -0.29, "final-state_part_in_r²SCAN_eV": -1.25}], "in_r²SCAN": {"bader_charge_without_and_with_the_hole_e": [-0.07, -1.12], "species'_gain_of_bader_electrons_with_the_hole": 0.19, "correction_for_the_hole's_images_already_included_eV": 3.07}}, {"line": "Al 2p3/2", "atom": "Al5", "which_is": "surface Al bonded to 5 O, and to O of the species", "atoms_like_it_with_itself": 1, "bond_lengths_ang": {"O": [1.78, 1.8, 1.99, 2.01, 2.03], "species O": [1.96]}, "height_over_the_clean_face's_outermost_heavy_atom_ang": -1.7, "binding_energy_eV": {"r²SCAN": 78.93, "HSE06": 78.88, "PBEsol": 78.65}, "shifts": [{"from": "the substrate's own line", "eV": {"r²SCAN": -0.04, "HSE06": -0.01, "PBEsol": -0.03}, "initial-state_part_in_r²SCAN_eV": -0.24, "final-state_part_in_r²SCAN_eV": 0.2}], "in_r²SCAN": {"bader_charge_without_and_with_the_hole_e": [2.51, 2.96], "correction_for_the_hole's_images_already_included_eV": 2.72}}, {"line": "O 1s", "atom": "O6", "which_is": "surface O bonded to 2 Al, and to C of the species", "atoms_like_it_with_itself": 1, "bond_lengths_ang": {"Al": [1.83, 2.01], "species C": [1.42]}, "height_over_the_clean_face's_outermost_heavy_atom_ang": -1.3, "binding_energy_eV": {"r²SCAN": 536.74, "HSE06": 536.72, "PBEsol": 536.77}, "shifts": [{"from": "the substrate's own line", "eV": {"r²SCAN": 0.92, "HSE06": 0.96, "PBEsol": 0.9}, "initial-state_part_in_r²SCAN_eV": 0.8, "final-state_part_in_r²SCAN_eV": 0.12}], "in_r²SCAN": {"bader_charge_without_and_with_the_hole_e": [-1.42, -0.83], "correction_for_the_hole's_images_already_included_eV": 2.81}}, {"line": "Al 2p3/2", "atom": "Al7", "which_is": "surface Al bonded to 4 O, and to O of the species", "atoms_like_it_with_itself": 1, "bond_lengths_ang": {"O": [1.82, 1.82, 1.84, 2.1], "species O": [1.78]}, "height_over_the_clean_face's_outermost_heavy_atom_ang": -0.7, "binding_energy_eV": {"r²SCAN": 79.73, "HSE06": 79.69, "PBEsol": 79.44}, "shifts": [{"from": "the substrate's own line", "eV": {"r²SCAN": 0.76, "HSE06": 0.8, "PBEsol": 0.77}, "initial-state_part_in_r²SCAN_eV": 0.39, "final-state_part_in_r²SCAN_eV": 0.37}], "in_r²SCAN": {"bader_charge_without_and_with_the_hole_e": [2.51, 2.95], "correction_for_the_hole's_images_already_included_eV": 2.81}}, {"line": "O 1s", "atom": "O8", "which_is": "surface O bonded to 3 Al", "atoms_like_it_with_itself": 2, "bond_lengths_ang": {"Al": [1.77, 1.78, 1.81]}, "height_over_the_clean_face's_outermost_heavy_atom_ang": -2.5, "binding_energy_eV": {"r²SCAN": 534.88, "HSE06": 534.82, "PBEsol": 534.96}, "shifts": [{"from": "the substrate's own line", "eV": {"r²SCAN": -0.94, "HSE06": -0.94, "PBEsol": -0.91}, "initial-state_part_in_r²SCAN_eV": -1.26, "final-state_part_in_r²SCAN_eV": 0.32}], "in_r²SCAN": {"bader_charge_without_and_with_the_hole_e": [-1.64, -0.92], "range_of_the_like_atoms'_initial-state_shifts_from_this_one_eV": [0.0, 0.33], "correction_for_the_hole's_images_already_included_eV": 2.68}}], "agreement_of_the_functionals": {"shifts_whose_sign_they_agree_on": 9, "shifts_whose_sign_they_disagree_on": 0, "other_shifts_within_0.1_eV_of_zero_in_one_or_more": 1, "their_mean_span": "0.05 eV, or 5% of the shifts' mean size"}, "clean_face's_top_atoms'_binding_energies_in_r²SCAN_eV": ["O bonded to H and Al, 0.0 Å deep: 536.35", "Al bonded to 6 O, 1.5 Å deep: 79.19", "O bonded to H and 3 Al, 1.3 Å deep: 537.24", "Al bonded to 5 O, 1.8 Å deep: 79.44", "O bonded to 3 Al, 1.4 Å deep: 534.99", "O bonded to 4 Al, 2.3 Å deep: 535.87", "Al bonded to 6 O, 3.1 Å deep: 79.00", "O bonded to 4 Al, 3.5 Å deep: 535.55", "O bonded to 4 Al, 3.5 Å deep: 536.12"], "structure": {"about": "In Å, with z along the outward normal. The atoms with lines are numbered, and the rest of the species and the slab's nearest atoms follow.", "cell_ang": [[10.798, 0.0, 0.0], [0.674, 11.272, 0.0], [0.0, 0.0, 25.0]], "atoms": ["O1 0.00 0.00 0.00", "C2 -0.20 -1.32 -0.01", "O3 -1.70 -1.50 0.02", "C4 0.33 -2.01 1.24", "Al5 -2.80 -1.14 -1.57", "O6 0.31 -2.00 -1.15", "Al7 1.14 1.21 -0.64", "O8 -1.43 -0.37 -2.39", "H 0.03 -3.07 1.25", "H -0.06 -1.52 2.12", "H 1.42 -1.94 1.24", "H -1.90 -2.46 0.26", "O -2.54 -3.98 0.14", "Al -1.39 1.29 -2.99", "O -3.87 0.27 -1.27", "Al -0.56 -1.85 -2.96", "O 0.41 1.70 -2.24", "O 2.64 0.18 -0.63", "Al 1.30 -3.44 -1.73", "O 0.40 2.74 0.08", "O -4.31 -2.37 -1.14", "O -2.07 -2.88 -2.25", "O -3.71 -1.29 -3.37", "O 2.69 2.47 -1.30", "H -1.65 1.46 -0.49", "H -3.99 -3.05 -0.51", "H -2.59 -4.62 0.85", "H 1.03 3.41 0.40", "H 2.99 -0.68 -0.20", "O 0.97 -0.89 -3.45", "O 0.48 -3.48 -3.35", "O -0.08 -4.63 -1.16", "O -1.16 -1.62 -4.73", "Al -3.86 -3.15 -3.02", "Al -4.71 0.19 -2.97", "O 3.90 -1.87 0.16"]}, "run_times": ["the ground state of a slab in VASP, in PBEsol and then r²SCAN and then HSE06, with its answer to a field (188 atoms): 1,944 s on 16 vCPUs (AMD EPYC).", "a core hole of a slab in VASP, in PBEsol and then r²SCAN and then HSE06, 8 runs (188 atoms): 889 to 1,228 s each on 16 vCPUs (AMD EPYC, Intel Xeon)."]}